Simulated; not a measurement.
{"formula": "Y2Rh4Cu2B", "space_group": "I4/mmm", "property": "electric field gradients and quadrupole couplings", "method": {"name": "r²SCAN", "program": "dft", "known_error": "In our tests on 74 crystals, 83 quadrupole couplings of various elements lay typically 10% from the measured ones, and within 25% four times in five, though small ones can be far off."}, "notes": ["The gradients are for atoms at rest. Vzz is the tensor's principal value of largest size. A coupling is the size of eQVzz/h, for the isotope's tabulated quadrupole moment Q (Stone, IAEA, INDC(NDS)-0833, 2021)."], "caution": "Some of these results are doubtful; see the notes after them.", "values": {"sites": {"Y": {"Vzz_1e21_V_per_m2": -1.35, "asymmetry": 0.0}, "Rh": {"Vzz_1e21_V_per_m2": -6.03, "asymmetry": 0.99}, "Cu": {"Vzz_1e21_V_per_m2": -1.1, "asymmetry": 0.0, "Vzz_axis": "along c (towards a neighbouring B)", "isotope": "63Cu", "quadrupole_coupling_size_MHz": 5.86, "highest_NQR_line_MHz": 2.93}, "B": {"Vzz_1e21_V_per_m2": 1.07, "asymmetry": 0.0, "isotope": "11B", "quadrupole_coupling_size_MHz": 1.05, "highest_NQR_line_MHz": 0.524}}}, "structure": {"cell": {"a": 5.851, "c": 7.777}, "sites": [["Y", "4d", 0, 0.5, 0.25], ["Rh", "8h", 0.2523, 0.2523, 0], ["Cu", "4e", 0, 0, 0.2704], ["B", "2a", 0, 0, 0]], "relaxed_in": "r²SCAN", "starting_structure": "a calculated one from the Alexandria database"}, "ground_state": {"method": "r²SCAN", "program": "dft", "energy_above_hull_meV_per_atom": 0, "magnetic_order": "none"}, "notes_on_the_results": {"notes": ["By Löwdin's projections, Cu's d orbitals hold 9.69 electrons, and dxy + dx²−y² − (dxz + dyz)/2 − dz² is +0.06, with z along the axis of Vzz. These counts move charge from anions to cations, so they compare only between sites with like neighbours, and to about 0.03 electron. A positive imbalance makes Vzz more positive, but uneven p orbitals, which aren't counted, often outweigh it.", "At Y, Rh and B, a coarser mesh of k-points may change the gradient by up to a quarter, or by 0.04 × 10²¹ V/m² where it is small.", "Where the asymmetry is near 1, Vzz's sign and axis say little."]}, "run_times": {"this_property": ["r²SCAN single point with electric field gradients (9 atoms, 15×15×15 k-mesh): 17 s on 16 vCPUs (AMD EPYC).", "r²SCAN single point with electric field gradients (9 atoms, 11×11×11 k-mesh): 24 s on 4 vCPUs (AMD EPYC).", "r²SCAN single point (9 atoms, 9×9×9 k-mesh): 22 s on 4 vCPUs (AMD EPYC).", "Together these used 7.6 vCPU-minutes."]}}